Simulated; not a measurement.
{"formula": "Rb2RhF6", "space_group": "P-3m1", "property": "magnetic ground state among collinear orders", "method": {"name": "r²SCAN", "program": "dft", "known_error": "On insulators without a U in our tests, it told rightly whether a magnet has a net moment or is an antiferromagnet in 124 of 135, missed measured ordered moments by 0.4 μB on average, and gave an order to 9 of 22 that really have none. Its competing phases and elements may have used one too. Put on one zero, their energies agreed within 0.13 meV per atom in nine of ten, but about one magnetic run in fifty ended in another state."}, "notes": ["The moments are spins alone, and a site's is that within a sphere whose radius is about 0.4 of its atom's shortest bond. That holds only a third to three quarters of a 4d or 5d ion's spin."], "caution": "Some of these results are doubtful; see the notes after them.", "structure": {"cell": {"a": 5.913, "c": 4.778}, "sites": [["Rb", "2d", "1/3", "2/3", 0.2899], ["Rh", "1a", 0, 0, 0], ["F", "6i", 0.1562, 0.8438, 0.7771]], "relaxed_in": "r²SCAN", "starting_structure": "a calculated one from the Materials Project"}, "values": {"magnetic_order": "antiferromagnetic", "kind_of_order_is_decided_in_this_method": true, "net_moment_μB_per_formula_unit": 0.0, "site_moments_μB": {"Rh": [0.59, -0.59], "F": [0.04, -0.04]}, "list_of_orders": [{"order": "the ground state's order (spins opposed in all of the Rh–Rh pairs at 4.78 Å and none at 5.91 Å)", "energy_meV_per_magnetic_atom": -1.8}, {"order": "spins opposed in all of the Rh–Rh pairs at 4.78 Å and 2/3 at 5.91 Å", "energy_meV_per_magnetic_atom": -1.6}, {"order": "parallel spins", "energy_meV_per_magnetic_atom": 0}, {"order": "spins opposed in none of the Rh–Rh pairs at 4.78 Å and 2/3 at 5.91 Å", "energy_meV_per_magnetic_atom": 0.2}]}, "ground_state": {"method": "r²SCAN", "program": "dft", "energy_above_hull_meV_per_atom": 0}, "notes_on_the_results": {"notes": ["By their coarse meshes of k-points, the list's energies can be several meV off.", "In a separate calculation of its elastic constants at 0 K, a strain lowered the structure's energy, so it came out mechanically unstable. These values are for it undistorted.", "Learned potentials relaxed some other structures of this formula and put them higher, and DFT didn't calculate them, so one may still be lower.", "Spins are opposed in all of the Rh–Rh pairs at 4.78 Å and in none at 5.91 Å. The spins form alternating (001) layers, 4.8 Å apart.", "This is the lowest state found from five collinear starts. The list's distances and energies, per Rh, are from rougher runs with fewer k-points, on the structure relaxed from parallel spins. With the full k-points, and relaxed only where that promised a gain, this state lies 1.8 meV per Rh below parallel spins. Relaxing this order promised next to no gain, so its structure is the one to which the parallel start relaxed. The list leaves out the state without moments, which lies at +277.", "Without a U, the gap in r²SCAN of a compound with moments on an open d shell can be several times too narrow.", "The ground state leaves out spin–orbit coupling, which is strong on Rh, and can change or remove the moments, and with them the order and any gap."]}}